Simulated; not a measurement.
{"formula": "InGa3Al", "space_group": "C2/m", "property": "Bader charges", "method": {"name": "r²SCAN, with Bader's analysis of the density", "program": "our DFT code", "known_error": "In our tests on over 100 crystals, our DFT code's and VASP's mean charges of an element differed by 0.01 e in the median, and by about 0.3 e at most, in perchlorates, where our DFT code's match a calculation with all the electrons."}, "notes": ["Sites are numbered by element in the order of the structure's list, and are given only where an element's atoms differ by 0.05 e or more.", "A Bader charge is not an oxidation state: in a salt it's usually smaller, and in an alloy it also counts how the atoms share the space.", "Our own script averages the atoms' charges, and gives any maximum of the density on a bond between two like atoms of a non-metal or metalloid to those atoms.", "Electrons between the atoms, as in an electride, count as an atom's unless the density has a maximum there."], "values": {"mean_charges_e": {"In": 0.19, "Ga": -0.29, "Al": 0.69}, "charges_of_unlike_sites_e": {"Ga1": -0.38, "Ga2": -0.32, "Ga3": -0.17}, "mean_basin_volumes_Å3": {"In": 24.5, "Ga": 20.7, "Al": 14.3}}, "structure": {"cell": {"a": 18.446, "b": 3.839, "c": 5.78, "beta": 99.41}, "sites": [["In", "4i", 0.0242, 0, 0.2576], ["Ga", "4i", 0.1772, 0, 0.9286], ["Ga", "4i", 0.3531, 0, 0.7441], ["Ga", "4i", 0.406, 0, 0.3036], ["Al", "4i", 0.2611, 0, 0.337]], "relaxed_in": "r²SCAN", "starting_structure": "a calculated one from the Alexandria database"}, "ground_state": {"method": "r²SCAN", "program": "our DFT code", "energy_above_hull_meV_per_atom": 96, "magnetic_order": "none"}, "run_times": {"this_property": ["Our DFT code, r²SCAN single point with Bader charges (10 atoms, 540 k-points): 15 s on 16 vCPUs (AMD EPYC)."]}}